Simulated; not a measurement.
{"formula": "Ca12Zn6Sn", "space_group": "Im-3", "property": "Mössbauer parameters", "of": {"nucleus": "119Sn"}, "method": {"name": "r²SCAN", "program": "dft", "known_error": "In our tests its isomer shifts missed 27 measured ones by 0.12 mm/s on average, and its splittings were typically a quarter off, and too large for tin(II)."}, "notes": ["The parameters are for atoms at rest. Velocities are for the γ ray of 23.87 keV.", "The isomer shift is against CaSnO₃ or SnO₂, from the density at the nucleus by a straight line that is fitted to the measured shifts of 27 sites. How well it ranks similar crystals hasn't been tested.", "The values leave out spin–orbit coupling."], "structure": {"cell": {"a": 10.432}, "sites": [["Ca", "24g", 0, 0.1859, 0.2913], ["Zn", "12e", 0.1197, 0, 0.5], ["Sn", "2a", 0, 0, 0]], "relaxed_in": "r²SCAN", "starting_structure": "a calculated one from the Alexandria database"}, "values": {"sites": {"Sn": {"isomer_shift_mm_per_s": 1.8, "quadrupole_splitting_mm_per_s": 0}}}, "ground_state": {"method": "r²SCAN", "program": "dft", "energy_above_hull_meV_per_atom": 22, "magnetic_order": "none"}, "notes_on_the_results": {"notes": ["By Löwdin's projections, Sn's valence shell holds 1.51 s and 3.78 p electrons. These counts move charge from anions to cations, so they compare only between sites with like neighbours, and to about 0.03 electron. In a few test crystals an s electron was worth about +3.6 mm/s of shift, and a p electron −0.4."]}, "run_times": {"this_property": ["r²SCAN single point with electric field gradients, 2 runs (19 atoms): 12 s (7×7×7 k-mesh) and 12 s (6×6×6 k-mesh) on 16 vCPUs (AMD EPYC).", "r²SCAN single point (19 atoms, 6×6×6 k-mesh): 19 s on 16 vCPUs (AMD EPYC).", "Together these used 11 vCPU-minutes."]}}